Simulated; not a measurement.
{"formula": "Cu5ZnGa2", "space_group": "P4/mmm", "property": "relaxed structure and formation energy", "method": {"name": "r²SCAN", "program": "dft", "known_error": "On alloys and other crystals with few anions or none in our tests, it missed measured formation enthalpies by 0.05 eV per atom and volumes by 1.5% on average. Its competing phases and elements may have used any of our builds. Put on one zero, their energies agreed within 0.13 meV per atom in nine of ten, but about one magnetic run in fifty ended in another state."}, "notes": ["A learned potential took the relaxation's first steps, and DFT finished it. No distortion of lower symmetry was looked for, except any that an order of spins or orbitals brings, so the crystal may be unstable against one.", "The hull is built from a list of measured and predicted phases of these elements, in the same method. Most of those were relaxed by a learned potential and then loosely by DFT, which in a few left the potential's cell as it was.", "In our tests the cohesive energies of 22 transition metals missed by 0.4 eV per atom on average, and a compound carries its elements' errors in proportion.", "The states at the Fermi level are averaged over about 0.1 eV.", "A label such as Cu1 counts that element's sites, in the structure's order.", "The formation energy is relative to fcc Cu, hcp Zn and α-Ga."], "values": {"formation_energy_eV_per_atom": -0.088, "energy_above_hull_meV_per_atom": 32, "cohesive_energy_eV_per_atom": 3.42, "band_gap_eV": 0.0, "states_at_fermi_level_per_eV_per_atom": 0.23, "unenhanced_sommerfeld_coefficient_mJ_per_K2_per_mol_of_atoms": 0.54, "density_g_per_cm3": 8.71, "volume_Å3_per_atom": 12.45, "magnetic_order": "none", "dimensions_of_bonding": 3, "is_polar": false, "nearest_neighbours_Å": {"Cu–Cu": 2.52, "Cu–Ga": 2.52, "Cu–Zn": 2.54}, "neighbours": {"Cu1": "8 Cu at 2.52 Å and 6 Ga at 2.92 Å", "Cu2": "8 Cu (2 at 2.52 and 6 at 2.89 to 2.95 Å), 4 Ga (2 at 2.52 and 2 at 2.54 Å) and 2 Zn at 2.54 Å", "Zn": "8 Cu at 2.54 Å and 6 Ga at 2.92 Å", "Ga1": "10 Cu (8 at 2.54 and 2 at 2.92 Å) and 4 Zn at 2.92 Å", "Ga2": "12 Cu (8 at 2.52 and 4 at 2.92 Å) and 2 Zn at 2.92 Å"}, "lowest_mixture_of_other_formulas": [{"formula": "Cu9Ga4", "space_group": "P-43m", "share_of_atoms": 0.751, "formation_energy_eV_per_atom": -0.118, "structure_is_from": "the Materials Project"}, {"formula": "Cu5Zn8", "space_group": "I-43m", "share_of_atoms": 0.203, "formation_energy_eV_per_atom": -0.126, "structure_is_from": "the Materials Project"}, {"formula": "Cu10Ga7", "space_group": "C2/m", "share_of_atoms": 0.046, "formation_energy_eV_per_atom": -0.121, "structure_is_by_analogy": true}], "energy_above_that_mixture_meV_per_atom": 32}, "structure": {"cell": {"a": 4.133, "c": 5.833}, "sites": [["Cu", "1a", 0, 0, 0], ["Cu", "4i", 0, 0.5, 0.2473], ["Zn", "1d", 0.5, 0.5, 0.5], ["Ga", "1b", 0, 0, 0.5], ["Ga", "1c", 0.5, 0.5, 0]], "relaxed_in": "r²SCAN", "before_relaxation": {"source": "a calculated one from the Open Quantum Materials Database", "space_group": "P4/mmm", "cell": {"a": 4.167, "c": 5.89}, "sites": [["Cu", "1a", 0, 0, 0], ["Cu", "4i", 0, 0.5, 0.2491], ["Zn", "1d", 0.5, 0.5, 0.5], ["Ga", "1b", 0, 0, 0.5], ["Ga", "1c", 0.5, 0.5, 0]]}}, "notes_on_the_results": {"notes": ["Another structure of this formula, one from Alexandria in space group I4/mmm, lies 4 meV per atom above the crystal, which counts as a tie, and has nearly the same volume.", "No lower state came from starting with parallel spins."]}, "run_times": {"relaxation_and_ground_state": ["The learned potential PET-MAD, first guess at the structure, which DFT may not use (8 atoms): 12 s on 4 vCPUs (Intel Xeon).", "r²SCAN single point, 5 runs (8 atoms): from 7 s (288 k-points, light settings) to 13 s (864 k-points) on 4 vCPUs (AMD EPYC), summing to 51 s.", "r²SCAN relaxation (8 atoms, 392 k-points, 4 steps): 19 s on 4 vCPUs (AMD EPYC).", "r²SCAN single point with band energies (8 atoms, 490 k-points, bands at 207 k-points): 12 s on 4 vCPUs (AMD EPYC).", "Together these used 6.3 vCPU-minutes."]}}